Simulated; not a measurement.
{"formula": "YSc2Se4", "space_group": "Cmcm", "property": "band gap", "method": {"name": "HSE06, without phonons or spin–orbit coupling", "program": "dft", "known_error": "In our tests HSE06 closed several narrow gaps, of up to 0.3 eV, and an optical one of 0.75 eV. A zero can also be false where the real crystal has a lower symmetry."}, "notes": ["The calculation keeps the crystal's symmetry, so it could miss a gap that needs orbitals or charges to order, or atoms to pair."], "caution": "The crystal's structure or ground state is in some doubt; see the notes after the results.", "values": {"band_gap_eV": 0.0}, "structure": {"cell": {"a": 3.849, "b": 12.736, "c": 13.302}, "sites": [["Y", "4c", 0, 0.1239, 0.25], ["Sc", "8f", 0, 0.3719, 0.0655], ["Se", "4a", 0, 0, 0], ["Se", "4c", 0, 0.4585, 0.25], ["Se", "8f", 0, 0.2731, 0.6177]], "relaxed_in": "r²SCAN", "starting_structure": "a calculated one from the Alexandria database"}, "ground_state": {"method": "r²SCAN", "program": "dft", "energy_above_hull_meV_per_atom": 30, "band_gap_eV": 0.0, "magnetic_order": "none"}, "notes_on_the_results": {"notes": ["The remaining notes are on the crystal's structure and ground state.", "Another structure of this formula, one from Alexandria in space group P2/m, lies 27 meV per atom below the crystal."]}, "run_times": {"this_property": ["HSE06 single point with band energies (14 atoms, 54 k-points, bands at 7 k-points): 80 s on 16 vCPUs (Intel Xeon)."]}}